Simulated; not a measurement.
{"formula": "La4InSbN", "space_group": "Cmcm", "property": "electric field gradients and quadrupole couplings", "method": {"name": "r²SCAN+rVV10", "program": "dft", "known_error": "In our tests on 74 crystals, none a known magnet or with a U, 83 quadrupole couplings lay typically 10% from the measured ones, but small ones can be far off, and in four salts with nearly degenerate d orbitals Fe's Mössbauer splittings were mostly 1.6 to 3 times too large."}, "notes": ["The gradients are for atoms at rest. Vzz is the tensor's principal value of largest size. A coupling is the size of eQVzz/h, for the isotope's tabulated quadrupole moment Q (Stone, IAEA, INDC(NDS)-0833, 2021). A site's number counts its element's sites in the structure's order.", "Spin–orbit coupling is left out, which can move the gradients at and beside In and Sb. In our tests it moved some heavy elements' by next to nothing, and Bi's in Bi₂Se₃ by over half.", "At La1, La2, La3 and N, a coarser mesh of k-points may change the gradient by up to a quarter, or by 0.04 × 10²¹ V/m² where it is small.", "The gradients are those of the magnetic state, whose order, uneven filling of the orbitals or slight distortion can give a site a gradient or an asymmetry that the structure's symmetry forbids. Where it makes a site's atoms differ, the largest is given. An NQR line leaves out the hyperfine field of that order, which would split it."], "caution": "Some of these results are doubtful; see the notes after them.", "structure": {"cell": {"a": 7.006, "b": 16.925, "c": 7.023}, "sites": [["La", "4c", 0, 0.0835, 0.25], ["La", "4c", 0, 0.4159, 0.25], ["La", "8d", 0.25, 0.25, 0], ["In", "4c", 0, 0.611, 0.25], ["Sb", "4c", 0, 0.8899, 0.25], ["N", "4c", 0, 0.2644, 0.25]], "relaxed_in": "r²SCAN+rVV10", "starting_structure": "a calculated one from the Alexandria database"}, "values": {"sites": {"La1": {"Vzz_1e21_V_per_m2": 3.2, "asymmetry": 0.64, "isotope": "139La", "quadrupole_coupling_size_MHz": 15.9, "highest_NQR_line_MHz": 3.27}, "La2": {"Vzz_1e21_V_per_m2": -12.6, "asymmetry": 0.48, "isotope": "139La", "quadrupole_coupling_size_MHz": 62.6, "highest_NQR_line_MHz": 13.1}, "La3": {"Vzz_1e21_V_per_m2": -29.7, "asymmetry": 0.28, "isotope": "139La", "quadrupole_coupling_size_MHz": 148, "highest_NQR_line_MHz": 31.4}, "In": {"Vzz_1e21_V_per_m2": null}, "Sb": {"Vzz_1e21_V_per_m2": -7.31, "asymmetry": 0.46, "Vzz_axis": "along b (towards a neighbouring La)", "isotope": "121Sb", "quadrupole_coupling_size_MHz": 96.0, "highest_NQR_line_MHz": 27.8}, "N": {"Vzz_1e21_V_per_m2": 3.78, "asymmetry": 0.03, "isotope": "14N", "quadrupole_coupling_size_MHz": 1.87, "highest_NQR_line_MHz": 1.41}}}, "ground_state": {"method": "r²SCAN+rVV10", "program": "dft", "energy_above_hull_meV_per_atom": 106, "magnetic_order": "ferromagnetic", "kind_of_order_is_decided_in_this_method": false}, "notes_on_the_results": {"notes": ["In 10²¹ V/m², Vzz comes out as −0.52 (asymmetry 0.23) at In. That isn't given as a value, since it changes much with the k-points.", "By Löwdin's projections, Sb's p orbital along the axis of Vzz holds 1.31 electrons, and the two across it 1.27 each on average. These counts move charge from anions to cations, so they compare only between sites with like neighbours, and to about 0.03 electron. In our tests an imbalance of under 0.2 electron followed the gradient poorly.", "The remaining notes are on the crystal's structure and ground state.", "The magnetic order is undecided, since a rougher run with opposed spins, which are slight within the atomic spheres, ended near or below parallel spins and wasn't followed up. DFT often gives a metal weak moments that the real one lacks, so this one's may not be real."]}, "run_times": {"this_property": ["r²SCAN+rVV10 single point with electric field gradients, 2 runs (14 atoms, spin-polarised): 44 s (200 k-points) and 95 s (480 k-points) on 16 vCPUs.", "r²SCAN+rVV10 single point (14 atoms, 200 k-points, spin-polarised): 2.0 min on 16 vCPUs (Intel Xeon).", "Together these used 69 vCPU-minutes."]}}